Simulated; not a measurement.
{"series": "H2* + Cl* → HCl* + H* on RuAl(100)", "what_changes": "the layer that covers the face", "about": "These values are gathered from the members' own records, and the series may have further members that aren't given here. A pair of members is compared in the methods that have both. The methods disagree on it if two put it in opposite orders, each by more than any stated margin, and it's otherwise too close to tell if one is within that margin. Signs are counted likewise. A percentage is null where the mean size is within the margin. Agreement between methods doesn't show that they're right.", "quantities": [{"quantity": "the top above the reactants, in eV", "methods_and_checks": ["Plane-wave PAW DFT. rev-vdW-DF2 made the structures and vibrations, from starts that learned potentials proposed, and r²SCAN+rVV10, optB88-vdW and RPBE are single points on those structures. optB88-vdW is close kin to rev-vdW-DF2, so their agreement shows little. RPBE has no dispersion, so it binds large fragments too weakly, to the slab and to each other. A star marks what is adsorbed. Energies are electronic, with no zero-point energy unless they say so. PET-MAD ran with D3 dispersion. A covered cell keeps its whole layer, and no barrier to getting through that is counted. Against 15 barriers of small molecules on Ru, Rh, Ir and NiAl, derived from measurements (three are those of functionals that match molecular beams, one of them RPBE), the mean absolute error was 0.41 eV (46% of the mean size) in rev-vdW-DF2, 0.50 (55%) in r²SCAN+rVV10, 0.35 (39%) in optB88-vdW and 0.16 (18%) in RPBE. On average rev-vdW-DF2 put the 7 from the gas 0.56 eV (77%) too low, the 5 splittings on the surface 0.29 eV (31%) too low and the 3 recombinations 0.28 eV (22%) too high. In rev-vdW-DF2, 29 differences between them of over 0.2 eV (0.87 on average) were 58% off, and 86% had the right sign. So rev-vdW-DF2 missed our pass mark (0.2 eV and 25%, with differences under 50% off and 85% right in sign). RPBE met it. Trends between faces are barely tested. No measured case had a halogen, a precursor or a large ligand, or was on Mo or a silicide. That check is of clean faces. Among spectators only two values were checked, water's binding among O on Ru and CO's barrier to burning among O on Rh (with 0.44 of a layer, against the measured 0.5), and the mean absolute error was 0.18 eV (20% of the mean size) in rev-vdW-DF2, 0.33 (37%) in r²SCAN+rVV10, 0.18 (21%) in optB88-vdW and 0.27 (30%) in RPBE. These are too few for a pass."], "members": [{"member": "none", "note": "On the lowest proposed path DFT couldn't converge this step's saddle, so the barrier is only an estimate, which may be too high or too low.", "rev-vdW-DF2": 1.39, "r²SCAN+rVV10": 1.43, "optB88-vdW": 1.43, "RPBE": 1.43}, {"member": "Cl*, 6 in the cell, or 5.6 a nm²", "note": "Its own record lists doubts.", "rev-vdW-DF2": 1.1, "r²SCAN+rVV10": 1.2, "optB88-vdW": 1.14, "RPBE": 1.11}], "agreement": {"margin": 0.05, "all methods but RPBE": {"on_each_member's_sign": {"agree": 2, "disagree": 0}, "on_each_pair's_order": {"agree": 1, "disagree": 0}}, "all methods": {"on_each_member's_sign": {"agree": 2, "disagree": 0}, "on_each_pair's_order": {"agree": 1, "disagree": 0}}, "r²SCAN+rVV10 against rev-vdW-DF2": {"on_each_member's_sign": {"agree": 2, "disagree": 0}, "on_each_pair's_order": {"agree": 1, "disagree": 0}, "mean_difference": 0.07, "mean_absolute_difference_as_percent_of_the_mean_size": 5.6, "mean_absolute_difference_in_changes_between_members_as_percent_of_their_mean_size": 20.7}, "optB88-vdW against rev-vdW-DF2": {"on_each_member's_sign": {"agree": 2, "disagree": 0}, "on_each_pair's_order": {"agree": 1, "disagree": 0}, "mean_difference": 0.04, "mean_absolute_difference_as_percent_of_the_mean_size": 3.2, "mean_absolute_difference_in_changes_between_members_as_percent_of_their_mean_size": 0.0}, "RPBE against rev-vdW-DF2": {"on_each_member's_sign": {"agree": 2, "disagree": 0}, "on_each_pair's_order": {"agree": 1, "disagree": 0}, "mean_difference": 0.025, "mean_absolute_difference_as_percent_of_the_mean_size": 2.0, "mean_absolute_difference_in_changes_between_members_as_percent_of_their_mean_size": 10.3}}}]}